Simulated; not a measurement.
{"formula": "Tl2BeBr4", "space_group": "P2_1/m", "property": "band gap under pressure", "method": {"name": "r²SCAN+rVV10, from cells of slightly less and more volume with the shape and atoms relaxed, at 0 K", "program": "dft", "known_error": "In our tests of r²SCAN on nine mostly stiff crystals without moments, the gap's dE/d ln V was on average 1.0 eV from the measured one and its dE/dP 7 meV per GPa, though a soft crystal's error per GPa can be many times that."}, "notes": ["The slopes leave out spin–orbit coupling, which can change them.", "The remaining notes are on the crystal's structure and ground state.", "Without spin–orbit coupling, the gap in r²SCAN+rVV10 of a halide of Tl or Pb is typically about 10% too narrow.", "With spin–orbit coupling a gap in r²SCAN+rVV10 is usually too narrow, so it needn't be nearer the real one than the gap without."], "structure": {"cell": {"a": 6.712, "b": 7.054, "c": 9.334, "beta": 109.79}, "sites": [["Tl", "2e", 0.198, 0.25, 0.0308], ["Tl", "2e", 0.3166, 0.25, 0.5953], ["Be", "2e", 0.8187, 0.25, 0.2253], ["Br", "2e", 0.591, 0.25, 0.3455], ["Br", "2e", 0.6592, 0.25, 0.9749], ["Br", "4f", 0.0247, 0.0027, 0.2901]], "relaxed_in": "r²SCAN+rVV10", "starting_structure": "a guess, made by putting other elements into another crystal's structure, and relaxing or resizing it with learned potentials"}, "values": {"gap_slope_with_pressure_meV_per_GPa": -114, "gap_slope_with_log_volume_eV": 2.09, "least_direct_gap_slope_with_log_volume_eV": 1.96, "hydrostatic_bulk_modulus_GPa": 18.2}, "ground_state": {"method": "r²SCAN+rVV10", "program": "dft", "energy_above_hull_meV_per_atom": 0, "band_gap_eV": 3.65, "band_gap_with_spin_orbit_eV": 3.32, "magnetic_order": "none"}, "notes_on_the_results": {"notes": ["With 2% less and more volume (steps of 0.02 in ln V), and the shape and atoms relaxed, the pressure changes by +0.39 and −0.34 GPa, which is a bulk modulus of 18.2 GPa. Each 1% of volume changes a by 0.43%, b by 0.32% and c by 0.23%, and the angles too.", "The r²SCAN+rVV10 gap changes by −43 meV when squeezed and by +40 meV when stretched, so dE/d ln V is 2.09 eV and dE/dP is −114.4 meV per GPa.", "The least direct gap changes by −41 meV when squeezed and by +38 meV when stretched, so its dE/d ln V is 1.96 eV and its dE/dP is −107.3 meV per GPa.", "The remaining notes are on the crystal's structure and ground state.", "An estimate puts this formula's other structure higher. It rests on a stored DFT result in the DFT code's r²SCAN, shifted by a fit to the scale of the DFT code's r²SCAN+rVV10. Only the shift depends on a structure that a learned potential relaxed."]}, "run_times": {"this_property": ["r²SCAN+rVV10 relaxation in a fixed cell, 9 runs (14 atoms, 96 k-points): from 8 s (1 step) to 26 s (5 steps) on 16 vCPUs (Intel Xeon), summing to 2.7 min.", "r²SCAN+rVV10 single point with band energies, 3 runs (14 atoms, 24 k-points): from 7 s (bands at 43 k-points) to 12 s (bands at 61 k-points) on 16 vCPUs (Intel Xeon), summing to 29 s.", "Together these used 51 vCPU-minutes."]}}